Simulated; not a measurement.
{"formula": "CoPdO2", "space_group": "R-3m", "property": "relaxed structure and ground state", "method": {"name": "MS2", "program": "VASP 6.6.1", "in_general": "The crystal is relaxed with density functional theory in VASP, a plane-wave PAW code, using MS2, a meta-GGA functional, with spin. DFT starts from a learned potential's guess (PET-MAD or PET-OMat) where that lies near the starting structure, and from the starting structure too where the guess goes far. A few collinear magnetic orders are tried wherever a moment survives, and the relaxation keeps the starting symmetry unless such an order lowers it. All this is at 0 K, for perfectly ordered crystals, without zero-point energy, spin–orbit coupling, a Hubbard U or long-range dispersion forces. VASP gives the energies, forces and stresses, and our own optimiser moves the atoms and the cell, with the stress corrected for the finite cutoff. In our tests, runs on one structure settled in states up to 0.17 eV per atom apart, and volumes were up to 8% too small."}, "values": {"volume_Å3_per_atom": 10.21, "density_g_per_cm3": 8.02, "formation_energy_eV_per_atom": -1.164, "band_gap_eV": 0.0, "magnetic_order": "none"}, "structure": {"cell": {"a": 2.825, "c": 17.733}, "sites": [["Co", "3a", 0, 0, 0], ["Pd", "3b", 0, 0, 0.5], ["O", "6c", 0, 0, 0.3876]], "relaxed_in": "MS2", "starting_structure": "a calculated one from the Materials Project", "before_relaxation": {"space_group": "R-3m", "cell": {"a": 2.863, "c": 17.873}, "sites": [["Co", "3a", 0, 0, 0], ["Pd", "3b", 0, 0, 0.5], ["O", "6c", 0, 0, 0.3875]]}}, "notes_on_the_results": {"notes": ["Relaxed CoPdO₂: space group R-3m, 4 atoms in the primitive cell, 10.21 Å³ per atom, 8.02 g/cm³", "Neighbours: Co has 6 O at 1.89 Å [CoO₆ octahedron, angles 84 to 96°]. Pd has 2 O at 1.99 Å (180° apart) and 6 Pd at 2.82 Å. O has 3 Co at 1.89 Å and 1 Pd at 1.99 Å. The shortest Co–Co distance is 2.82 Å and Co–Pd 3.38 Å.", "Formation energy: −1.164 eV per atom, from ferromagnetic fcc Co (space group Fm-3m, not its usual form), fcc Pd (space group Fm-3m, ferromagnetic in MS2, unlike the real metal) and O₂ molecules.", "Magnetism: no moments.", "This is the lowest state found from 11 collinear starts. On the structure relaxed from parallel spins, rougher runs with fewer k-points give the states these energies in meV per Pd: parallel, −1.5; no moments, 0. With each relaxed and with the full k-points, none of them keeps its moments.", "Band gap (MS2): none, so it is a metal. The density of states at the Fermi level, averaged over about 0.1 eV, is 0.11 per eV per atom."]}, "run_times": {"this_calculation": ["VASP, MS2 single point, 15 runs (light settings): from 55 s (4 atoms, 432 k-points) to 2.4 h (8 atoms, 196 k-points, spin-polarised) on 4 vCPUs, summing to 6.9 h.", "The learned potential PET-OMat, finite-difference Hessian to precondition DFT's relaxation, 4 runs (4 atoms): 9 to 11 s each on 4 vCPUs (AMD EPYC), summing to 40 s.", "VASP, MS2 relaxation (4 atoms, 578 k-points, 3 steps): 4.6 min on 4 vCPUs (AMD EPYC).", "VASP, MS2 relaxation, 3 runs (4 atoms, 2,700 k-points, 3 steps): from 4.5 min to 15 min (spin-polarised) on 16 vCPUs, summing to 34 min.", "VASP, MS2 single point with band energies (4 atoms, 1,323 k-points, bands at 267 k-points): 2.8 min on 16 vCPUs (AMD EPYC).", "Together these used 38 vCPU-hours."]}}